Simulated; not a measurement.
{"formula": "RbY(TeO3)2", "space_group": "Pnma", "property": "relaxed structure and ground state", "method": {"name": "r²SCAN", "program": "dft", "spin_orbit_shift_from": {"band gap": "r²SCAN+SOC", "formation energy": "r²SCAN+SOC"}, "in_general": "The crystal is relaxed with density functional theory in a plane-wave PAW code, using r²SCAN, a meta-GGA functional, with spin. DFT starts from a learned potential's guess (PET-MAD or PET-OMat) where that lies near the starting structure, and from the starting structure too where the guess goes far. A few collinear magnetic orders are tried wherever a moment survives, and the relaxation keeps the starting symmetry unless such an order lowers it. All this is at 0 K, for perfectly ordered crystals, without zero-point energy, spin–orbit coupling, a Hubbard U or long-range dispersion forces."}, "structure": {"cell": {"a": 13.821, "b": 6.062, "c": 8.679}, "sites": [["Rb", "4c", 0.1338, 0.25, 0.0045], ["Y", "4c", 0.4073, 0.25, 0.7875], ["Te", "4c", 0.1954, 0.25, 0.506], ["Te", "4c", 0.4232, 0.25, 0.2165], ["O", "4c", 0.3273, 0.25, 0.5571], ["O", "4c", 0.4778, 0.25, 0.0203], ["O", "8d", 0.0081, 0.5143, 0.8003], ["O", "8d", 0.1985, 0.0131, 0.3691]], "relaxed_in": "r²SCAN", "starting_structure": "a measured one from the Crystallography Open Database", "before_relaxation": {"space_group": "Pnma", "cell": {"a": 13.728, "b": 6.041, "c": 8.632}, "sites": [["Rb", "4c", 0.1349, 0.25, 0.0065], ["Y", "4c", 0.4079, 0.25, 0.7876], ["Te", "4c", 0.1952, 0.25, 0.5048], ["Te", "4c", 0.4224, 0.25, 0.2177], ["O", "4c", 0.3275, 0.25, 0.5574], ["O", "4c", 0.4779, 0.25, 0.0215], ["O", "8d", 0.0092, 0.5141, 0.8013], ["O", "8d", 0.1981, 0.0138, 0.3682]]}}, "values": {"volume_Å3_per_atom": 18.18, "density_g_per_cm3": 4.8, "formation_energy_eV_per_atom": -2.037, "cohesive_energy_eV_per_atom": 4.68, "band_gap_eV": 3.5, "least_direct_gap_eV": 3.5, "formation_energy_with_spin_orbit_eV_per_atom": -2.027, "band_gap_with_spin_orbit_eV": 3.49, "magnetic_order": "none"}, "measured": ["Measured at 298 K: a = 13.728 Å, b = 6.041 Å and c = 8.632 Å (Kim et al., Inorganic Chemistry, 2014; COD 4341955). The relaxed volume is 1.6% larger. In the measured cell, the relaxed fractional coordinates put every atom within 0.03 Å of its measured place."], "notes_on_the_results": {"notes": ["Relaxed RbY(TeO₃)₂: space group Pnma, 40 atoms in the primitive cell, 18.18 Å³ per atom, 4.80 g/cm³", "Neighbours: Rb has 10 O (8 at 2.95 to 3.11 and 2 at 3.59 Å) [1 more O at 4.27 Å]. Y has 6 O (1 at 2.24, 2 at 2.26 and 3 at 2.28 Å) [YO₆ octahedron]. Te1 and Te2 have 3 O at 1.86 to 1.88 Å [TeO₃ trigonal pyramid]. O1 and O3 have 1 Te at 1.86 to 1.88 Å, 1 Y at 2.26 to 2.28 Å and 2 Rb at 2.95 to 3.11 Å. O2 has 1 Te at 1.86 Å and 1 Y at 2.24 Å. O4 has 1 Te at 1.86 Å, 1 Y at 2.28 Å and 2 Rb at 3.05 and 3.59 Å. The shortest Rb–Te distance is 3.79 Å and Rb–Y 3.94 Å.", "Formation energy: −2.037 eV per atom, from bcc Rb (space group Im-3m), hcp Y (space group P6_3/mmc, ferromagnetic in r²SCAN, unlike the real metal; the moments lower it by about 40 meV per atom), trigonal Te (space group P3_121) and O₂ molecules.", "Magnetism: no moments survive from a start with parallel spins.", "Band gap (r²SCAN): 3.50 eV, direct, at Γ.", "Band gap in r²SCAN, with spin–orbit coupling: 3.49 eV, against 3.50 eV without it. With it the gap is direct, or nearly so.", "In r²SCAN the coupling raises the formation energy by 0.010 eV per atom, to −2.027."]}, "run_times": {"this_calculation": ["The learned potential PET-MAD, first guess at the structure, which DFT may not use (40 atoms): 11 s on 4 vCPUs (Intel Xeon).", "r²SCAN single point, 2 runs (40 atoms): 16 s (12 k-points, spin-polarised) and 17 s (60 k-points) on 16 vCPUs.", "r²SCAN single point (40 atoms, 12 k-points): 29 s on 4 vCPUs (Intel Xeon).", "r²SCAN relaxation (40 atoms, 12 k-points, 6 steps): 13 s on 16 vCPUs (AMD EPYC).", "r²SCAN single point with band energies, 2 runs (40 atoms, 12 k-points): 9 s (bands at 7 k-points) and 44 s (bands at 80 k-points) on 16 vCPUs.", "r²SCAN+SOC single point with band energies (40 atoms, 12 k-points, bands at 13 k-points): 35 s on 16 vCPUs (AMD EPYC).", "Together these used 38 vCPU-minutes."]}}